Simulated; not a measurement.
{"film": "amorphous InGaZnO₄ (cooled at 3 K/ps)", "defect": "one added H", "method": "Plane-wave PAW DFT in VASP 6.6.1, with the potentials In_d, Ga_d_GW, Zn, O and H, at 450 eV, in a periodic amorphous cell of about 72 metal atoms, made self-consistent at the one k-point (¼, ¼, ¼). Each run begins with a rough one in PBEsol, which in a charged cell gives a BRMIX warning, as it starts from neutral atoms. Every run is a single point at a structure that r²SCAN relaxed in our DFT code, in a cell that a learned potential had quenched. A defect's structure is a minimum from a search about one site. It needn't be the lowest there, nor its charge the stable one. The cell has one defect for about 100 O, and a uniform background cancels any charge. Its O are matched to the perfect film's by the least movement, which also names any vacant site, and a distance from the defect is from the nearest of that site and its H. r²SCAN and LAK are meta-GGAs, and HSE06 is a screened hybrid. A quadrupole coupling, as NMR sees it, is C_Q = eQV_zz/h, where V_zz is the largest principal value in size of the electric field gradient at the nucleus, with the atoms at rest and no spin. η is that tensor's asymmetry, from 0 to 1, and near 1 the sign of C_Q means little. Q is 2.85783 for ²H, −25.58 for ¹⁷O, 772 for ¹¹⁵In, 107 for ⁷¹Ga and 122 for ⁶⁷Zn, in mb (Pyykkö, Mol. Phys. 116, 1328, 2018), the last good to 8%. The cores are frozen, so their polarisation is left out. The atoms described are any H, any hydroxyl's O, the nearest metal to any H on metal and, where electrons are trapped, the nearby metal or pair of metals whose spheres gain most s electrons in r²SCAN. Beside an H, those must also match the metals that hold the electrons in our DFT code. If that leaves no O or no metal, the most changed one is added, which is that within 4 Å whose 1s level the defect moves most, up or down. In, Ga and Zn count as bonded to O within 2.65, 2.35 and 2.5 Å, and to H within 2.45, 2.2 and 2.25, and H to O within 1.3.", "film's_making": "The film is modelled by 8 cubic, periodic and stoichiometric cells of 168 atoms, with no surface and no hydrogen of their own. A learned potential cooled each from a melt, at 3 K/ps from 1,900 to 700 K, at no pressure. r²SCAN relaxed the cells to zero pressure, though a cube keeps a shear stress of about 1 GPa, and aged them: it put a vacancy (neutral, and +2) or a proton at each O, or a hydride beside each metal atom, relaxed, undid that and relaxed again, and kept any form that was over 0.04 eV lower with no O–O or metal–metal bond. A wider search can still find lower ones. A sputtered or ALD film isn't made so, and its structure may differ.", "known_errors": "Against PySCF's r²SCAN with all electrons in 11 small molecules, the gradients at In, Ga and Zn were on average 10 to 12% too small with the usual potentials, and 2 to 4% with semicore ones, which free the next s and p shells. With either they were about 4% too small at O, and 3% too large at H. In four cells of amorphous InGaZnO₄, semicore potentials raised In's by 10%, Ga's by 9% and Zn's by 4%. No value here is corrected for that. In five defects' cells with the usual potentials, a cutoff of 600 eV or four k-points moved an element's in r²SCAN by under 1% on average. No larger cell was tried, and no second code has repeated a film.", "lab_check": "Against seven measured couplings of Zn, Ga and O in crystalline oxides and hydroxides, r²SCAN's median miss was 20%, which misses our bar of 15%, LAK's 20% and HSE06's 18%. r²SCAN's were 20 to 26% too small at three Ga, 43% at the one Zn, and up to 17% too large at three O. With semicore potentials, which we tried afterwards, its median miss was 18%. We found none at In or H, or in a film.", "series": "Quadrupole couplings: added H atoms in amorphous InGaZnO₄ (cooled at 3 K/ps)", "cell": {"name": "cell 7, site 81", "atoms_with_no_defect": "In24 Ga24 Zn24 O96", "side_Å": 12.9, "film's_density_g/cm³": 5.88}, "charge": "−1", "hydrogen_is": "a hydroxyl", "atoms_within_4_Å_of_the_defect_or_described_below,_by_their_numbers_in_this_cell,_xyz_in_Å": "H 168: 0.00 0.00 0.00; O 106: -0.96 -0.10 0.11; Ga 31: -1.34 -0.51 1.89; Zn 69: -1.54 -1.43 -1.29; O 117: 1.99 0.37 -1.46; O 125: 0.15 -1.32 2.55; O 91: -1.10 1.27 -2.36; Zn 59: 0.55 0.30 -2.85; Zn 55: -0.70 2.63 -1.11; Ga 27: 2.76 -1.17 -0.62; O 81: -0.26 -1.50 -2.78; O 161: -0.94 -3.17 -0.61; Ga 45: 2.48 2.08 -0.96; O 116: -1.42 1.06 2.87; O 104: -0.78 3.23 0.74; In 21: 1.02 -3.04 -1.36; O 154: 2.37 2.50 0.84; O 164: 3.54 -0.38 0.90; O 138: 1.11 3.09 -1.71; Zn 51: 1.11 -0.08 3.61; O 162: -3.07 -1.07 2.06; O 156: -3.45 -1.29 -1.50", "about_this_form": ["Its H is bonded as at charge +1, and metals nearby trap the two further electrons. Except in Ga-rich films with no In, such forms nearly always lie over their site's form at +1 in HSE06, even with the Fermi level at the conduction edge."], "nuclei": [{"nucleus": "²H of atom 168", "is": "a hydroxyl's H", "neighbours_(and_how_many_O_each_metal_has)": "nearest O at 0.969 and 2.49 Å; its O has Ga at 1.87 Å (4 O), Zn at 2.01 Å (4 O)", "C_Q_MHz": {"r²SCAN": 0.291, "LAK": 0.292, "HSE06": 0.292}, "η": {"r²SCAN": 0.06, "LAK": 0.06, "HSE06": 0.05}}, {"nucleus": "¹⁷O of atom 106", "is": "a hydroxyl's O", "neighbours_(and_how_many_O_each_metal_has)": "Ga at 1.87 Å (4 O), Zn at 2.01 Å (4 O); H at 0.969 Å", "from_the_defect_Å": 0.97, "in_the_perfect_film": "Ga at 1.85 Å (4 O), Zn at 1.96 Å (4 O), Zn at 2.06 Å (4 O), Zn at 2.27 Å (4 O)", "moved_from_there_Å": 0.44, "in_the_perfect_film_in_r²SCAN": {"C_Q_MHz": 1.93, "η": 0.72}, "C_Q_MHz": {"r²SCAN": -7.03, "LAK": -7.25, "HSE06": -7.05}, "η": {"r²SCAN": 0.75, "LAK": 0.67, "HSE06": 0.77}}, {"nucleus": "¹¹⁵In of atom 21", "is": "a metal with a share of the trapped electrons", "neighbours": "O at 2.10, 2.25, 2.42 and 2.45 Å; nearest metal Ga at 2.66 Å", "from_the_defect_Å": 3.48, "in_the_perfect_film": "O at 2.01, 2.09, 2.17, 2.25 and 2.35 Å; nearest metal Zn at 3.06 Å", "moved_from_there_Å": 0.33, "s_electrons_gained_in_r²SCAN": 0.17, "in_the_perfect_film_in_r²SCAN": {"C_Q_MHz": -321, "η": 0.52}, "C_Q_MHz": {"r²SCAN": -349, "LAK": -355, "HSE06": -373}, "η": {"r²SCAN": 0.74, "LAK": 0.71, "HSE06": 0.72}}, {"nucleus": "⁷¹Ga of atom 27", "is": "a metal with a share of the trapped electrons", "neighbours": "O at 1.88, 1.90 and 1.91 Å; nearest metal In at 2.66 Å", "from_the_defect_Å": 3.06, "in_the_perfect_film": "O at 1.77, 1.82, 1.85 and 1.94 Å; nearest metal Ga at 2.89 Å", "moved_from_there_Å": 0.5, "s_electrons_gained_in_r²SCAN": 0.05, "in_the_perfect_film_in_r²SCAN": {"C_Q_MHz": 27.0, "η": 0.63}, "C_Q_MHz": {"r²SCAN": 28.5, "LAK": 28.7, "HSE06": 29.2}, "η": {"r²SCAN": 0.07, "LAK": 0.12, "HSE06": 0.07}}], "other_atoms_within_4_Å": {"columns": "the atom (and its neighbours), its distance from the defect in Å, C_Q in MHz in the perfect film in r²SCAN, the same here in r²SCAN, LAK and HSE06, and η here in r²SCAN", "rows": ["Ga 31 (4 O) 2.37 13.3 -16.9 -17.0 -17.7 0.31", "Zn 69 (4 O) 2.46 -17.4 -13.1 -13.5 -13.6 0.18", "O 117 (Ga2Zn) 2.49 4.91 4.38 3.93 4.61 0.40", "O 125 (GaZn2) 2.87 5.23 5.19 4.84 5.36 0.28", "O 91 (GaZn2) 2.90 5.34 5.18 4.84 5.32 0.39", "Zn 59 (4 O) 2.92 -11.7 -10.5 -10.6 -10.6 0.37", "Zn 55 (4 O) 2.94 42.4 36.0 36.6 36.6 0.62", "O 81 (InGaZn2) 3.17 -2.84 -3.17 -2.97 -3.35 0.88", "O 161 (InZn2) 3.37 4.31 3.96 3.66 4.12 0.93", "Ga 45 (4 O) 3.38 12.8 8.0 8.0 8.2 0.49", "O 116 (InGaZn) 3.38 4.38 4.55 4.26 4.72 0.39", "O 104 (In3Zn) 3.40 2.34 2.72 2.51 2.84 0.54", "O 154 (In2Ga) 3.55 4.15 4.38 4.01 4.65 0.62", "O 164 (InGa3) 3.67 -2.83 -3.29 -3.11 -3.41 0.87", "O 138 (GaZn2) 3.70 3.65 3.49 3.23 3.61 0.43", "Zn 51 (4 O) 3.77 -23.7 -23.7 -23.9 -24.7 0.79", "O 162 (InGaZn) 3.85 3.73 3.91 3.62 4.08 0.92", "O 156 (InZn3) 3.98 2.49 2.19 2.10 2.28 0.14"]}, "run_times": ["r²SCAN ground state, with core levels and field gradients, in VASP, 2 runs (168 to 169 atoms): 614 to 1,044 s each on 16 vCPUs (AMD EPYC, Intel Xeon).", "LAK ground state, with core levels and field gradients, in VASP (169 atoms): 634 s on 16 vCPUs (AMD EPYC).", "HSE06 ground state, with core levels and field gradients, in VASP (169 atoms): 3,948 s on 16 vCPUs (AMD EPYC)."]}